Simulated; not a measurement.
{"formula": "Li2VSiO5", "space_group": "P4/nmm", "property": "orbital make-up of the electronic states", "method": {"name": "r²SCAN+U (U = 1 eV on V), with Löwdin's projections of the states", "program": "our DFT code", "known_error": "In our tests on eleven compounds of Cr to Ni, VASP's U, which acts on other orbitals than our DFT code's, gave the d states 1 to 9 points more of the valence edge, in one made the lowest empty state another band's, and moved the d states' centre up by up to 0.4 eV and the anion's p down by up to 0.6 in the five where those were compared, while another choice of orbitals often changes a share by 10 to 60% of itself."}, "notes": ["Our DFT code projects the states on free atoms' orbitals, made orthogonal by Löwdin's method, and our own script averages over energy, so counts and shares are approximate.", "A shell's centre is the mean energy of the middle 80% of its filled states, over all its element's atoms, and its marks are the means around their 10% and 90% points. Its count includes its share of the bonds, so a formally empty shell has one too.", "What a shell has below the lowest energy that is counted, as in the 2s bands of N, O and F, is left out, so its count can be short.", "Energies are from the valence-band top, and states are counted down to −12 eV. A shell may have gaps between its marks, so its centre is a mean and needn't be a level. Weight in a distant band can pull a mark far out, and the centre too.", "The U lowers the filled states of the shell that it acts on and raises the empty ones, so these figures depend on its size.", "The shares of the highest filled and the lowest empty state are means over any states that are degenerate with them. Those within 0.3 eV can differ, since a flatter band nearby can outweigh that state.", "The rest of the states lies in shells that aren't named, such as most elements' outer s, or in no orbital, as between the atoms. Most metals' empty p shells aren't projected on, so their neighbours' counts and shares take in part of that weight.", "The remaining notes are on the crystal's structure and ground state.", "r²SCAN+U can choose the wrong magnetic order, or give one to a crystal that really has none.", "A U can give moments to a compound with one d electron that really has none, as it does the metal SrVO₃, and VO₂, whose ions really pair."], "caution": "The crystal's structure or ground state is in some doubt; see the notes after the results.", "structure": {"origin_choice": 2, "cell": {"a": 6.339, "c": 4.455}, "sites": [["Li", "4d", 0, 0, 0], ["V", "2c", 0.25, 0.25, 0.4164], ["Si", "2b", 0.75, 0.25, 0.5], ["O", "2c", 0.25, 0.25, 0.784], ["O", "8i", 0.25, 0.5438, 0.2814]], "relaxed_in": "r²SCAN+U (U = 1 eV on V)", "starting_structure": "a measured one from the Crystallography Open Database"}, "values": {"filled_shells": {"V 3d": {"electrons_per_atom": 3.0, "centre_eV": -3.59, "lower_mark_eV": -6.1, "upper_mark_eV": 0.0}, "Si 3p": {"electrons_per_atom": 0.9, "centre_eV": -5.53, "lower_mark_eV": -6.4, "upper_mark_eV": -3.4}, "O 2p": {"electrons_per_atom": 5.1, "centre_eV": -3.97, "lower_mark_eV": -6.4, "upper_mark_eV": -2.2}}, "shares_within_0.3_eV_of_the_valence_band_top_percent": {"V 3d": 74, "O 2p": 23, "Si 3p": 1, "the rest": 2}, "shares_within_0.3_eV_of_the_conduction_band_bottom_percent": {"V 3d": 73, "O 2p": 22, "the rest": 5}, "shares_of_the_highest_filled_state_percent": {"V 3d": 72, "O 2p": 25, "Si 3p": 1, "the rest": 2}, "shares_of_the_lowest_empty_state_percent": {"V 3d": 75, "O 2p": 19, "the rest": 6}}, "ground_state": {"method": "r²SCAN+U", "program": "our DFT code", "energy_above_hull_meV_per_atom": 0, "magnetic_order": "antiferromagnetic"}, "notes_on_the_results": {"notes": ["The remaining notes are on the crystal's structure and ground state.", "The electrons with a U may settle in several states, and this is the lowest that a search found in this cell."]}, "run_times": {"this_property": ["Our DFT code, r²SCAN+U single point with density of states (36 atoms, 54 k-points, 637-point k-mesh for the density of states, spin-polarised): 47 s on 16 vCPUs (AMD EPYC)."]}}